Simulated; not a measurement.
{"series": "Crystals of M(C5Me5)2(C4H10O) (C5Me5 is Cc1c(C)c(C)[c-](C)c1C; C4H10O is CCOCC)", "what_changes": "the metal M, or the crystal's form", "about": "These values are gathered from the members' own records, and the series may have further members that aren't given here. A pair of members is compared in the methods that have both. The methods disagree on it if two put it in opposite orders, each by more than any stated margin, and it's otherwise too close to tell if one is within that margin. Signs are counted likewise. A percentage is null where the mean size is within the margin. Agreement between methods doesn't show that they're right.", "quantities": [{"quantity": "the static energy of sublimation, in kJ/mol", "methods_and_checks": ["Plane-wave PAW DFT in VASP 6.6.1, at 520 eV, without spin–orbit coupling. rev-vdW-DF2 relaxed the crystal, with its cell and in its starting symmetry unless a mode at Γ proved clearly unstable, and the free molecule. r²SCAN-D4, r²SCAN+rVV10 and, in all but the dearest crystals, PBE0-D4 are single points on those structures. The compound is taken to stay this crystal and to evaporate whole: melting, other crystal forms, the loss of a ligand and decomposition weren't calculated, so a value doesn't show that it can be sublimed. In a check against measurements, rev-vdW-DF2 met our marks for enthalpies and temperatures, but missed our mark for changes between like compounds. They're mostly halides, carbonyls, cyclopentadienyls and β-diketonates, with no amide or alkoxide. Some vibrations, single points and gases' shapes were redone after its first scores. On 69 measured crystals the enthalpy's mean error was 13% in rev-vdW-DF2, 13% in r²SCAN-D4, 19% in r²SCAN+rVV10 and 11% in PBE0-D4, with biases of +8%, +3%, +17% and +3%. Part of that is the measurements', as two of one compound differ by 13% on average, in the 39 that have several. In rev-vdW-DF2 the change between 92 like pairs was off by 14 kJ/mol (81% of its mean size), with the right sign in 40 of the 53 changes of 10 kJ/mol or more. On 29, the kelvins at which a measured pressure is reached were off by 8%, 12%, 8% and 12%, in that order of methods, and the pressures by a mean 1.0, 1.6, 1.0 and 1.7 powers of ten. For the 16 metal-organics, hypothetical packings included, log10 of the calculated pressure over the measured one averaged +1.2, +1.9, +0.1 and +2.4, and 9 M(acac)3's entropies of sublimation were 12 to 20% too high, which r²SCAN+rVV10's high enthalpies offset. Hypothetical packings were off by 24% in 25 enthalpies and 15% in 6 temperatures, in rev-vdW-DF2. The worst temperature, ZrBr4's, was off by -44%."], "members": [{"member": "Ca(C5Me5)2(C4H10O) in P2_12_12_1, hypothetical, packed as its analogue in COD 4344097", "rev-vdW-DF2": 146.1, "r²SCAN-D4": 127.5, "r²SCAN+rVV10": 149.2, "PBE0-D4": 119.5}, {"member": "Sr(C5Me5)2(C4H10O) in P2_12_12_1, COD 4344097", "rev-vdW-DF2": 147.9, "r²SCAN-D4": 128.6, "r²SCAN+rVV10": 151.3, "PBE0-D4": 120.8}, {"member": "Ba(C5Me5)2(C4H10O) in P2_12_12_1, hypothetical, packed as its analogue in COD 4344097", "rev-vdW-DF2": 150.8, "r²SCAN-D4": 132.9, "r²SCAN+rVV10": 154.3, "PBE0-D4": 126.7}], "agreement": {"margin": 2.0, "all methods": {"on_each_member's_sign": {"agree": 3, "disagree": 0}, "on_each_pair's_order": {"agree": 2, "disagree": 0, "too_close_to_tell": 1}}, "r²SCAN-D4 against rev-vdW-DF2": {"on_each_member's_sign": {"agree": 3, "disagree": 0}, "on_each_pair's_order": {"agree": 2, "disagree": 0, "too_close_to_tell": 1}, "mean_difference": -18.6, "mean_absolute_difference_as_percent_of_the_mean_size": 12.5, "mean_absolute_difference_in_changes_between_members_as_percent_of_their_mean_size": 29.8}, "r²SCAN+rVV10 against rev-vdW-DF2": {"on_each_member's_sign": {"agree": 3, "disagree": 0}, "on_each_pair's_order": {"agree": 2, "disagree": 0, "too_close_to_tell": 1}, "mean_difference": 3.33, "mean_absolute_difference_as_percent_of_the_mean_size": 2.2, "mean_absolute_difference_in_changes_between_members_as_percent_of_their_mean_size": 8.5}, "PBE0-D4 against rev-vdW-DF2": {"on_each_member's_sign": {"agree": 3, "disagree": 0}, "on_each_pair's_order": {"agree": 2, "disagree": 0, "too_close_to_tell": 1}, "mean_difference": -25.9, "mean_absolute_difference_as_percent_of_the_mean_size": 17.5, "mean_absolute_difference_in_changes_between_members_as_percent_of_their_mean_size": 63.8}}}]}